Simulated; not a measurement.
{"film": "amorphous TeO₂", "guest": "Rb", "method": "Plane-wave PAW DFT in our DFT code, at Γ, in fixed periodic cells with one added atom of the guest. Many starts were proposed by a learned potential, and r²SCAN found every structure here, with a cutoff of 330 eV, coarse grids and a held total spin. Energies are single points at those structures, with a free spin and the program's search for lower electronic states, in r²SCAN, r²SCAN+rVV10 and PBEsol at 570 eV, and in HSE06 and DD-PBE0 at 510 eV. (The cutoffs are smooth, and the program's warnings quote their upper ends, 10% higher.) Another method may prefer another site, spin or path than r²SCAN's. DD-PBE0 is PBE0 with 1/ε∞ of exact exchange, here 0.22. A full shell with a wide gap was tested for a magnetic state only in r²SCAN. There is no spin–orbit coupling, and no thermal or zero-point term. A cell's highest filled and lowest empty Kohn–Sham levels are given where they lie at the guest, shifted for its images, which can put them outside the gap.", "cells": "The film is modelled by 6 periodic cells, with no surface, which were chosen from 8 for a low energy and a wide gap. First the learned potential PET-MAD-S 1.6 quenched them from the melt at a median rate of about 50 K/ps, with springs to keep hot anions from pairing. r²SCAN, in an earlier build of our DFT code, then aged each by keeping whichever of over 100 local disturbances lowered it, and r²SCAN+rVV10 relaxed it to zero stress. This record uses 2 of them.", "check_against_measurements": "We found no measured energy of solution or charge level to check these against. Ten ions' bonds in silica, two silicate glasses and As₂Se₃ were a mean of 3.7% from those in X-ray absorption, and mostly too long, which missed our mark of 3%. The measured ions have compensating charges nearby, which these lack, and six are in a glass of another composition.", "known_errors": "Cells scatter by a median 0.14 eV, and in 10 trials another seed's first search moved the stablest energy by a mean of 0.15 eV (each about 6% of a typical one), and at worst by 0.65 eV. In cells four times as large, 9 energies at charge +1 moved by a mean of 0.02 eV (about 1%), 16 at +2 by 0.10 eV (2%), and 10 at higher charges by 0.25 eV (5%), and at worst by 0.53 eV. About a tenth of charged sites have a potential that is centred away from the guest, and can be further off. VASP's r²SCAN, at the same structures, differed from 21 energies of solution by a mean of 0.04 eV (1.5%). A search twice as hard found a site over 0.1 eV lower for 16 of 81 charges, and ended that much higher for 3. Real films have rarer and deeper sites, and other defects, than a few small cells do, and their density may differ.", "film_alone": {"atoms_in_a_cell": {"O": 68, "Te": 34}, "density_g_per_cm3": 5.61, "r²SCAN_permittivity_at_Γ_as_a_median_of_three_cells": {"static": 24.56, "optical": 4.49}, "gap_at_Γ_eV": {"r²SCAN": 3.12, "r²SCAN+rVV10": 3.09, "PBEsol": 2.74, "HSE06": 3.91, "DD-PBE0": 4.42}}, "definitions": "An energy of solution is that of moving one atom from its own crystal (bcc Rb, relaxed in each semilocal method on a dense mesh), or from the vacuum, to the lowest site found in a cell. Any electrons go to or from the middle of that method's gap. A real contact sets another Fermi level, and each eV higher adds the charge × 1 eV, so a negative energy needn't mean that the metal dissolves. A charge is the whole cell's, and needn't be the guest's oxidation state. Its images are corrected by Kumagai and Oba's scheme. Charges from 0 to +1 were tried. A learned potential relaxed over 100 starts in a cell, in its voids and its bonds, and at each charge r²SCAN relaxed the lowest few and some others. The guest replaces no atom, so a slow reaction with the film could end lower. A charge has values only if r²SCAN leaves no loose electron, hole or spin in the film in at least half of the cells, though the film's own bonds may take up or give a pair of electrons. A level under 0 or over the gap lies in a band. Two of the film's atoms count as bonded up to 0.33 Å over their covalent radii's sum, unless both are Si, Ge, B or P and they share two or more N, O or C neighbours. A bond is listed as broken or made only if their distance also changes by over 0.5 Å, and a metal's contacts with metals, Si or Ge aren't listed.", "stablest_charge_at_mid-gap": {"r²SCAN": "+1", "r²SCAN+rVV10": "+1", "PBEsol": "+1", "HSE06": "+1", "DD-PBE0": "+1"}, "its_mean_energy_of_solution_eV": {"from_its_crystal": {"r²SCAN+rVV10": -2.33, "PBEsol": -1.99}, "from_the_free_atom": {"r²SCAN+rVV10": -3.16, "PBEsol": -2.83, "HSE06": -2.54, "DD-PBE0": -2.52}}, "references'_moments_μB": {"the_free_atom": 1.0}, "mean_charge_levels_over_the_valence_edge_eV": {"r²SCAN": {"+1/0": 2.43}, "r²SCAN+rVV10": {"+1/0": 2.4}, "PBEsol": {"+1/0": 2.19}, "HSE06": {"+1/0": 3.02}, "DD-PBE0": {"+1/0": 3.25}}, "methods_agree_on": {"the_stablest_charge": true, "the_sign_from_its_crystal": true, "the_sign_from_the_free_atom": true}, "by_charge": {"0": {"mean_from_its_crystal_eV": {"r²SCAN": -1.15, "r²SCAN+rVV10": -1.47, "PBEsol": -1.17}, "mean_from_the_free_atom_eV": {"r²SCAN": -1.89, "r²SCAN+rVV10": -2.3, "HSE06": -1.47, "DD-PBE0": -1.49}, "r²SCAN_lowest_sites": {"cell 1": {"from_its_crystal_eV": -0.97, "film's_bonds_changed": {"broken": {"Te–O": 1}, "made": {"Te–O": 1}}, "neighbours_Å": "O 2.57, O 2.65, O 2.79, O 2.83, O 2.89, O 2.95, O 3.12, Te 3.16, O 3.20, O 3.35, Te 3.52", "guest's_Bader_charge_e": 0.85, "cell's_moment_μB": 1.0, "guest's_Hirshfeld_moment_μB": 0.02, "atoms_within_3.6_Å_of_the_guest_xyz": "O 1.80 -0.33 1.80; O 1.75 1.94 0.45; O -2.33 -1.23 0.91; O -1.08 0.58 2.56; O -2.22 -0.21 -1.84; O 2.46 0.19 -1.61; O 0.39 -2.68 1.56; Te -1.07 -1.66 -2.47; O 0.98 2.24 -2.06; O 2.08 -2.38 -1.12; Te -2.68 2.28 -0.12"}, "cell 2": {"from_its_crystal_eV": -1.32, "film's_bonds_changed": {"broken": {"Te–O": 1}}, "neighbours_Å": "O 2.63, O 2.74, O 2.81, O 2.84, O 3.19, O 3.21, O 3.27, O 3.34, Te 3.76", "guest's_Bader_charge_e": 0.87, "cell's_moment_μB": 1.0, "guest's_Hirshfeld_moment_μB": 0.01, "atoms_within_3.6_Å_of_the_guest_xyz": "O 0.85 -2.34 0.87; O 2.23 1.57 -0.18; O -1.41 2.37 0.53; O 0.87 -1.31 -2.36; O -0.71 0.69 -3.03; O -2.66 0.39 1.75; O 3.00 -1.03 -0.79; O -1.37 -1.79 2.47"}}}, "+1": {"mean_from_its_crystal_eV": {"r²SCAN+rVV10": -2.33, "PBEsol": -1.99}, "mean_from_the_free_atom_eV": {"r²SCAN+rVV10": -3.16, "PBEsol": -2.83, "HSE06": -2.54, "DD-PBE0": -2.52}, "r²SCAN_lowest_sites": {"cell 1": {"from_its_crystal_eV": -1.87, "charge_correction_in_that_eV": 0.11, "film's_bonds_changed": {"broken": {"Te–O": 1}}, "guest's_Bader_charge_e": 0.85, "cell's_moment_μB": 0, "atoms_within_3.6_Å_of_the_guest_xyz": "O 1.73 -0.19 1.85; O 1.65 2.04 0.44; O -2.35 -1.12 0.88; O -1.21 0.80 2.47; O -2.23 0.00 -1.86; O 2.40 0.28 -1.63; O 0.34 -2.54 1.60; Te -1.11 -1.46 -2.52; O 2.03 -2.28 -1.17; O 0.94 2.37 -2.08; Te -2.37 2.60 -0.24"}, "cell 2": {"charge_correction_in_that_eV": 0.14, "film's_bonds_changed": "none", "neighbours_Å": "O 2.62, O 2.73, O 2.78, O 2.90, O 2.96, O 3.24, O 3.24, Te 3.44", "guest's_Bader_charge_e": 0.86, "cell's_moment_μB": 0, "atoms_within_3.6_Å_of_the_guest_xyz": "O 1.06 -2.27 0.79; O 2.52 -0.17 1.03; O -0.98 2.51 0.69; O 1.50 -0.88 -2.32; O -2.24 0.48 1.88; O -0.50 0.78 -3.10; O -1.01 -1.78 2.51; Te -3.28 0.39 -0.97; Te -0.46 -1.30 -3.25"}}}}, "doubts": ["Some of these results are doubtful; see the notes after them."], "notes_on_the_results": {"doubts": ["At charge 0 in cell 2, in PBEsol, an electron lies in the film, away from the guest.", "At charge 0 in cell 2, in r²SCAN, r²SCAN+rVV10, HSE06 and DD-PBE0, much of the spin lies in the film, away from the guest."]}, "run_times": ["the guest's starting places, by geometry alone, 2 runs: 5 to 7 s each on 4 vCPUs (AMD EPYC 9755).", "relaxations with a learned potential, and not DFT, 8 runs (103 atoms): 8 to 21 s each on one shared H100.", "relaxations at each charge, in r²SCAN at the searches' cutoff, in our DFT code, 2 runs (103 atoms): 34 to 57 s each on one H100.", "single points in r²SCAN, then r²SCAN+rVV10, then PBEsol, with the search for lower states, in our DFT code, 6 runs (102 to 103 atoms): 82 to 449 s each on 8 vCPUs (AMD EPYC, AMD EPYC 9755).", "single points in HSE06, then DD-PBE0, with the search for lower states, in our DFT code, 2 runs (102 atoms): 13 to 18 s each on one H200.", "single points in HSE06, then DD-PBE0, with the search for lower states, in our DFT code, 4 runs (103 atoms): 16 to 51 s each on one H100.", "relaxations of the film with the guest taken out, in r²SCAN at the searches' cutoff, in our DFT code, 2 runs (102 atoms): 220 to 282 s each on 4 vCPUs (AMD EPYC 9755).", "single points in r²SCAN, with the search for lower states, in our DFT code (102 atoms): 89 s on 8 vCPUs (AMD EPYC 9755).", "the free atom in r²SCAN, in our DFT code (1 atoms): 24 s on 8 vCPUs (AMD EPYC).", "the free atom in r²SCAN+rVV10, in our DFT code (1 atoms): 31 s on 8 vCPUs (AMD EPYC).", "the free atom in PBEsol, in our DFT code (1 atoms): 10 s on 8 vCPUs (AMD EPYC).", "the free atom in HSE06, in our DFT code (1 atoms): 27 s on 8 vCPUs (AMD EPYC).", "the free atom in DD-PBE0, in our DFT code (1 atoms): 65 s on 8 vCPUs (AMD EPYC 9755).", "the guest's own crystal, relaxed in r²SCAN, in our DFT code (1 atoms): 12 s on 8 vCPUs (AMD EPYC).", "the guest's own crystal, relaxed in r²SCAN+rVV10, in our DFT code (1 atoms): 15 s on 8 vCPUs (AMD EPYC).", "the guest's own crystal, relaxed in PBEsol, in our DFT code (1 atoms): 9 s on 8 vCPUs (AMD EPYC)."]}